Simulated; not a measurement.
{"formula": "Ir2ZrIn", "space_group": "I4/mmm", "property": "relaxed structure and formation energy", "method": {"name": "r²SCAN", "program": "our DFT code", "known_error": "On alloys and other crystals with few anions or none in our tests, it missed measured formation enthalpies by 0.05 eV per atom and volumes by 1.5% on average. Its competing phases and elements may have used one too. Put on one zero, their energies agreed within 0.13 meV per atom in nine of ten, but about one magnetic run in fifty ended in another state."}, "notes": ["A learned potential took the relaxation's first steps, and DFT finished it. No distortion of lower symmetry was looked for, except any that an order of spins or orbitals brings, so the crystal may be unstable against one.", "The values with spin–orbit coupling rest on a further run, with no atom moved. All the others leave it out. In our tests on six compounds, our DFT code and VASP differed by 0.01 eV per atom on average in the coupling's effect on the formation energy.", "The hull is built from a list of measured and predicted phases of these elements, in the same method. Most of those were relaxed by a learned potential and then loosely by DFT, which in a few left the potential's cell as it was.", "In our tests the cohesive energies of 22 transition metals missed by 0.4 eV per atom on average, and a compound carries its elements' errors in proportion.", "The states at the Fermi level are averaged over about 0.1 eV.", "The formation energy is relative to fcc Ir, ω-Zr (lower in r²SCAN than its usual form) and tetragonal In."], "structure": {"cell": {"a": 4.329, "c": 7.295}, "sites": [["Ir", "4d", 0, 0.5, 0.25], ["Zr", "2a", 0, 0, 0], ["In", "2b", 0, 0, 0.5]], "relaxed_in": "r²SCAN", "before_relaxation": {"source": "a calculated one from the Open Quantum Materials Database", "space_group": "I4/mmm", "cell": {"a": 4.353, "c": 7.379}, "sites": [["Ir", "4d", 0, 0.5, 0.25], ["Zr", "2a", 0, 0, 0], ["In", "2b", 0, 0, 0.5]]}}, "values": {"formation_energy_eV_per_atom": -0.73, "energy_above_hull_meV_per_atom": 0, "cohesive_energy_eV_per_atom": 6.31, "band_gap_eV": 0.0, "states_at_fermi_level_per_eV_per_atom": 0.23, "unenhanced_sommerfeld_coefficient_mJ_per_K2_per_mol_of_atoms": 0.55, "density_g_per_cm3": 14.35, "volume_Å3_per_atom": 17.09, "magnetic_order": "none", "formation_energy_with_spin_orbit_eV_per_atom": -0.707, "band_gap_with_spin_orbit_eV": 0.0, "states_at_fermi_level_with_spin_orbit_per_eV_per_atom": 0.25, "dimensions_of_bonding": 3, "is_polar": false, "nearest_neighbours_Å": {"Ir–In": 2.83, "Ir–Zr": 2.83}, "neighbours": {"Ir": "4 Zr at 2.83 Å, 4 In at 2.83 Å and 4 Ir at 3.06 Å [cuboctahedron]", "Zr": "8 Ir at 2.83 Å and 4 In at 3.06 Å [cuboctahedron]", "In": "8 Ir at 2.83 Å and 4 Zr at 3.06 Å [cuboctahedron]"}, "lowest_mixture_of_other_formulas": [{"formula": "Zr2Ir3In2", "space_group": "R-3m", "share_of_atoms": 0.636, "formation_energy_eV_per_atom": -0.73, "structure_is_from": "Alexandria"}, {"formula": "ZrIr3", "space_group": "Pm-3m", "share_of_atoms": 0.273, "formation_energy_eV_per_atom": -0.802, "structure_is_from": "the Materials Project"}, {"formula": "IrIn3", "space_group": "Pnma", "share_of_atoms": 0.091, "formation_energy_eV_per_atom": -0.269, "structure_is_from": "the Materials Project"}], "energy_above_that_mixture_meV_per_atom": -22}, "notes_on_the_results": {"notes": ["Learned potentials relaxed some other structures of this formula and put them higher, and DFT didn't calculate them. The nearest is in space group Fm-3m, and is estimated to lie about 70 meV per atom higher.", "The relaxed crystal is itself among the listed phases, one from OQMD.", "No lower state came from starting with parallel spins."]}, "run_times": {"relaxation_and_ground_state": ["The learned potential PET-MAD, first guess at the structure, which DFT may not use (4 atoms): 9 s on 4 vCPUs (AMD EPYC).", "Our DFT code, r²SCAN single point, 4 runs (4 atoms): from 6 s (8×8×8 k-mesh, light settings) to 9 s (8×8×8 k-mesh, spin-polarised, light settings) on 4 vCPUs (AMD EPYC), summing to 29 s.", "Our DFT code, r²SCAN relaxation (4 atoms, 600 k-points, 4 steps): 10 s on 4 vCPUs (AMD EPYC).", "Our DFT code, r²SCAN relaxation (4 atoms, 15×15×15 k-mesh, 4 steps): 11 s on 16 vCPUs (AMD EPYC).", "Our DFT code, r²SCAN single point with band energies (4 atoms, 9×9×9 k-mesh, bands at 307 k-points): 14 s on 4 vCPUs (AMD EPYC).", "Our DFT code, r²SCAN single point with density of states (4 atoms, 2,025 k-points): 15 s on 4 vCPUs (AMD EPYC).", "Our DFT code, r²SCAN+SOC single point with density of states (4 atoms, 2,025 k-points): 12 s on 16 vCPUs (AMD EPYC).", "Together these used 11 vCPU-minutes."]}}